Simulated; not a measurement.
{"formula": "CaAlF5", "space_group": "C2/c", "property": "point defect", "of": {"defect": "Ti on Al's site"}, "method": {"name": "r²SCAN supercell at one k-point, searched from several starting structures in PBEsol, relaxed in VASP, given its energies by single points in our DFT code, corrected for its size, and set against HSE06's band edges", "program": "VASP 6.6.1 for the supercells' structures, with our DFT code for their energies, our DFT code for the band edges and the permittivity, and pydefect 0.10.1 for the correction", "known_error": "Twenty-nine levels of Ti to Cu, nearly all in tetrahedral semiconductors, were 0.2 eV from measured ones on average, but both in gaps of over 3.5 eV were 0.8 too high; formation energies were 0.5 eV off for Schottky and Frenkel pairs, nearly all in halides, and a like calculation of neutral oxygen vacancies was 0.8 eV off. All those tests but the oxygen vacancies' had VASP's energies for the supercells, and not our DFT code's. The cells weren't relaxed again in our DFT code, which would usually change the energies only slightly. A capture's relaxation and emission peak are more sensitive to that."}, "notes": ["Charges from +1 to −1 were calculated, in a supercell of 70 atoms whose images lie 9.7 Å apart. There, at one mean-value k-point, away from Γ, VASP relaxed 13 defect structures with PBEsol, and then, with r²SCAN, the best at each charge that the defect held. A relaxation stops, often at its first step in the second functional, once it is predicted to gain under 4 meV more in the first or 8 meV in the second, and that gain is counted. One that runs out of steps may have up to 50 meV left. The size correction (after Kumagai and Oba) uses a static permittivity of 4.4 to 6.6 by axis.", "Where Ti has a partly filled d or f shell, its levels are less sure, since r²SCAN misplaces such a shell.", "Each charge's spin was chosen at a k-point that splits degenerate levels, and in PBEsol unless another came close there, so a higher one may be the true one. Only the nearest neighbours are listed, so longer bonds may be left out. HSE06 often makes so wide a gap too narrow, by a few tenths of an eV or, in the widest, by over 2 eV, so levels may lie further from one edge or both than is given, and one just inside the true gap may be missed. The edges' error also passes into the formation energies of charged states, and of those with a shallow or localised carrier.", "The remaining notes are on the crystal's structure and ground state.", "The gap of a halide in r²SCAN is typically 25 to 35% too narrow, by our tests."], "structure": {"cell": {"a": 8.722, "b": 6.311, "c": 7.324, "beta": 114.95}, "sites": [["Ca", "4e", 0, 0.4553, 0.25], ["Al", "4a", 0, 0, 0], ["F", "4e", 0, 0.0598, 0.25], ["F", "8f", 0.0123, 0.2836, 0.9725], ["F", "8f", 0.2219, 0.0188, 0.6139]], "relaxed_in": "r²SCAN", "starting_structure": "a measured one from the Crystallography Open Database"}, "values": {"host_band_gap_eV": 9.63, "stable_charges": [1, 0, -1], "transition_levels": [{"charges": "+1/0", "above_valence_band_eV": 4.98, "below_conduction_band_eV": 4.66}, {"charges": "0/-1", "above_valence_band_eV": 8.3, "below_conduction_band_eV": 1.33}], "formation_energy_with_fermi_level_at_valence_band_top_eV": {"+1": -4.86, "0": 0.12, "-1": 8.42}, "formation_energy_with_fermi_level_in_mid_gap_eV": -0.04, "growth_for_these_energies": {"favours_the_defect": "most", "chemical_potentials_from_elements_at_0_K_eV": {"Ti": -2.66, "Al": -3.54}, "in_equilibrium_with": ["the phases into which the crystal would decompose, in its place", "solid AlF₃ from the Materials Project", "solid TiF₃ from the Materials Project"]}, "unpaired_electrons": {"+1": 0, "0": 1, "-1": 2}, "capture_of_a_carrier": {"charge_before": 0, "captures": "hole", "zero_phonon_line_eV": 4.98, "relaxation_energy_eV": 1.69, "mean_phonon_energy_meV": 71, "huang_rhys_factor": null, "classical_barrier_to_nonradiative_capture_eV": null, "emission_peak_if_radiative_eV": 3.29, "emission_width_at_300_K_eV": 0.87}}, "ground_state": {"method": "r²SCAN", "program": "our DFT code", "energy_above_hull_meV_per_atom": 5, "magnetic_order": "none"}, "notes_on_the_results": {"notes": ["Aligned by the mean electrostatic potential, HSE06's valence-band top lies 1.11 eV below r²SCAN's, and its conduction-band bottom 0.31 eV above r²SCAN's, whose gap is 8.21 eV with the supercell's settings. Unless it is said below, a deep level stays put while those edges move, so its depth changes by that edge's shift.", "The formation energies and levels are from single points in our DFT code with r²SCAN, at the same k-point, on the structures that VASP relaxed: the perfect cell's and the defect's at charges of +1, 0 and −1. The elements' energies are our DFT code's too, as the chemical potentials are. The structures, the spins, the orbitals that decide which states count and the relaxation that follows a capture are VASP's. So are r²SCAN's own gap and band edges above, and the energy by which the perfect crystal traps a carrier, which therefore compares only roughly with the energies here.", "At a charge of +1, it has 6 F at 1.84 to 1.91 Å, where Al had 6 F at 1.76 to 1.87 Å. At a charge of 0, with one unpaired electron and 94% of the atoms' spin on one Ti, it has 6 F at 1.89 to 2.02 Å, where Al had 6 F at 1.76 to 1.87 Å. At a charge of −1, with two unpaired electrons and 97% of the atoms' spin on one Ti, it has 6 F at 2.01 to 2.13 Å, where Al had 6 F at 1.76 to 1.87 Å.", "These energies put the crystal 5 meV per atom above its competing phases of other formulas, which is within the functional's error, so it is taken as level with them, which narrows the chemical potentials' range or fixes them.", "At a charge of 0 the defect can capture a hole from the valence-band top, which frees 4.98 eV. The atoms then move, by 1.8 amu^½ Å in mass-weighted distance, and give 1.69 eV to phonons, so the emission peaks at 3.29 eV. Of that relaxation, 0.66 eV is the correction for the cell's size, mostly for the ions' polarisation beyond it. The motion and its forces are only those within the cell. By the forces that set off that motion, the phonons' mean energy is 71 meV. That makes the band 0.81 eV wide at half its height in the cold, and 0.87 eV at 300 K. The classical barrier to capture and the Huang–Rhys factor are too sensitive to the small forces that were left on the initial structure to be given. Any error in HSE06's gap passes into these energies. Stiff modes rule the phonons' mean energy, so a Huang–Rhys factor made from it would be a lower bound. This isn't the light of a transition within Ti's own d or f shells, which wasn't calculated. The hole is taken from its band's edge, though by this method it first traps itself in this crystal, by 1.73 eV, which would lower the zero-phonon line by as much. In our tests in GaN, this method's emission peaks were 0.15 to 0.9 eV too low.", "F₂ is taken as no richer than at 1000 K and 1 bar, and all else is at 0 K. With the Fermi level less than 4.86 eV above the valence-band top, or less than 1.21 eV below the conduction-band bottom, its energy is below zero, so it would form until it had pushed the Fermi level back."]}, "run_times": {"this_property": ["Our DFT code, r²SCAN single point, 5 runs: from 7 s (14 atoms, 60 k-points) to 2.2 min (70 atoms, 1 k-point, spin-polarised, charged cell) on 4 vCPUs, summing to 4.7 min.", "Our DFT code, HSE06 single point with band energies (14 atoms, 32 k-points, bands at 2 k-points): 44 s on 16 vCPUs (AMD EPYC).", "Our DFT code, r²SCAN single point with band energies (14 atoms, 100 k-points, bands at 4 k-points): 11 s on 4 vCPUs (AMD EPYC).", "Our DFT code, r²SCAN DFPT Γ-point phonons, permittivity and Born charges with their ground state (14 atoms, 60 k-points, further k-points of its own for the field's response): 19 s on 16 vCPUs (AMD EPYC).", "pydefect, finite-size charge corrections, 14 runs: 2 to 3 s each on 4 vCPUs, summing to 34 s.", "Its runs, timed or not, include those on the perfect crystal, and any on an element, but not those behind its hull of competing phases."]}}